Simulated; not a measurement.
{"what": "The passage of one Ir atom through graphene with a divacancy whose 4 rim atoms each carry one H.", "series": ["Metals through graphene with a divacancy whose 4 rim atoms each carry one H (the metal changes)", "Ir through openings in graphene (the opening changes)"], "method": "Plane-wave PAW DFT in our DFT code, with a smooth cutoff about 570 eV, Gaussian smearing of 0.05 eV, a dipole correction and a search for lower electronic states at each minimum and top. Structures, and every value that names no other method, are from r²SCAN+rVV10 on a shifted 2×2 k-mesh, at its own lattice constant. The values of HSE06+rVV10, rev-vdW-DF2, RPBE are single points at those structures, and not their own minima or saddles. HSE06's rVV10 has our DFT code's own fitted damping. RPBE has no dispersion. Each value under energies includes the change that r²SCAN+rVV10 gave on a shifted 4×4 k-mesh. The periodic cell is neutral, with one guest, and the sheet free-standing, with no substrate, metal film or field. Energies are static, with no zero-point or thermal terms, and with collinear spin and no spin–orbit coupling.", "search": "The learned potential PET-MAD-S 1.6 proposed the structures: it dropped the atom on up to ten spots of each face (or of one, where they're alike) and put it at 16 random places in the sheet, all within 2.5 Å of the defect's middle, and relaxed 11 ways through, of which 2 had their minima relaxed in DFT. The minima and tops given here were then relaxed in r²SCAN+rVV10, with every atom free and the cell fixed, the tops by a climbing elastic band. The atom was also dropped into the widest channel in r²SCAN+rVV10 itself. The path is the lowest over all those hops, which may be joined through copies by symmetry. Hops that looked far lower than the highest weren't climbed. No path was tried on which the atom stays behind in place of one of the sheet's, so a lower route may exist. Bands were split at their relaxed dips, which then count as stops.", "lab_check": "The barriers are unchecked, as we found no measured one for a metal's passage through a known opening. Against related measurements, mostly on supported sheets or bulk crystals, r²SCAN+rVV10 missed two of our marks. Taking a top under the free atom's energy plus 0.3 eV as passable, it gave 4 of 5 reported outcomes (3 of them inferred with DFT's help), but not the only one that was blocked, Au at bilayer silica. For K on graphene it gave a binding 46% (0.46 eV) stronger, and a height just over 7% lower, than those on graphite, against marks of 25% and 7%. It met our marks on 6 bond lengths in graphene's holes (1.2% off on average; 4 are EXAFS fits of N-doped carbon powders) and on adatoms' sites and magnetism (5 of 6 right, but not Co's site).", "known_errors": "The search can miss a lower path or minimum. A second one, with other random starts and twice the effort, moved 5 of 58 random cases' barriers by over 0.1 eV: one down by 0.4 eV (53%), and four up by 8 to 14%. Another learned potential led DFT to a barrier over 0.1 eV lower in 2 of 27 (by 4 to 5%), and to such a deeper minimum in 1 of 28 (by 7% of its binding). Cells about twice as large moved 10 barriers by 0.05 eV on average (1.5% of their mean, but 45% of the smallest), and their binding energies by up to 7%, though the cases that depend most on the k-mesh weren't among them. In 4 cases VASP, on the same structures, differed by up to 0.02 eV in the barrier (at most 8%) and up to 0.13 eV in the binding energy (29% of that one).", "definitions": "A minimum counts if the guest has pulled none of the sheet's atoms from its place and lies within 3.3 Å of the defect's axis, or else only where no other was found. A landing is the lowest such one that an atom dropped from that side relaxed into, which can lie within the sheet, or at which the proposed paths stopped at over 0.5 Å from the middle on that side, if the way from there has the same top. A barrier is the path's top over that landing, so it leaves out the energy to get away again afterwards. The binding energy is the free atom's and the empty sheet's, less that of the deepest minimum that counts, which needn't lie on the path. A height is over the sheet's middle plane, as that lies about the atom. The solid metal is fcc Ir.", "empty_sheet": {"cell": "C70H4", "unstrained_lattice_constant_A": 2.455, "faces_are_alike": true, "widest_straight_channel_radius_to_the_nuclei_A": 1.35, "buckling_A": 1.16, "cell_moment_muB": {"r²SCAN+rVV10": 0.0, "HSE06+rVV10": 0.0, "rev-vdW-DF2": 0.0, "RPBE": 0.0}, "work_function_of_the_upper_face_eV": 4.27, "about": "This is the lowest form that was found from starts near the plain cut. One whose atoms have hopped to other sites could be lower.", "largest_move_as_the_opening_relaxed_A": 1.48}, "free_atom_moment_muB": {"r²SCAN+rVV10": 3.0, "HSE06+rVV10": 3.0, "rev-vdW-DF2": 3.0, "RPBE": 3.0}, "outcome": "A trap lies on the path, out of which the atom has to climb about 2.1 eV in r²SCAN+rVV10, more than the barrier from above. In r²SCAN+rVV10 the opening holds the atom 2.8 eV more tightly than the perfect sheet does, so getting away costs more than passing.", "energies": {"barrier_from_above_eV": {"r²SCAN+rVV10": 0.53, "HSE06+rVV10": 0.53, "rev-vdW-DF2": 0.45, "RPBE": 0.45}, "binding_energy_eV": {"r²SCAN+rVV10": 3.97, "HSE06+rVV10": 3.74, "rev-vdW-DF2": 4.27, "RPBE": 3.18}, "top_over_the_free_atom_eV": {"r²SCAN+rVV10": -2.13, "HSE06+rVV10": -2.0, "rev-vdW-DF2": -2.53, "RPBE": -1.45}, "top_over_the_deepest_minimum_eV": {"r²SCAN+rVV10": 1.84, "HSE06+rVV10": 1.74, "rev-vdW-DF2": 1.74, "RPBE": 1.73}, "deepest_minimum_over_the_solid_metal_eV": {"r²SCAN+rVV10": 3.61}, "top_over_the_solid_metal_eV": {"r²SCAN+rVV10": 5.46}, "deepest_minimum_over_an_adatom_on_the_perfect_sheet_eV": {"r²SCAN+rVV10": -2.78, "HSE06+rVV10": -2.56, "rev-vdW-DF2": -2.76, "RPBE": -2.53}, "top_over_an_adatom_on_the_perfect_sheet_eV": {"r²SCAN+rVV10": -0.93, "HSE06+rVV10": -0.82, "rev-vdW-DF2": -1.02, "RPBE": -0.8}}, "agreement": {"barrier_from_above": "The 4 functionals span 0.08 eV (15% of r²SCAN+rVV10's value), and agree on the sign.", "binding_energy": "The 4 functionals span 1.09 eV (27% of r²SCAN+rVV10's value), and agree on the sign.", "top_over_the_free_atom": "The 4 functionals span 1.08 eV (51% of r²SCAN+rVV10's value), and agree on the sign."}, "landing_from_above": {"height_A": 0.69, "nearest_neighbours_A": {"C": [2.11, 2.11, 2.11, 2.11]}, "guest_hirshfeld_moment_muB": 0.69, "guest_bader_charge_e": 0.44, "largest_move_of_a_sheet_atom_A": 2.56, "cell_moment_muB": {"r²SCAN+rVV10": 1.0, "HSE06+rVV10": 1.0, "rev-vdW-DF2": 1.0, "RPBE": 1.0}, "work_function_of_the_upper_face_eV": 4.36}, "deepest_minimum": {"height_A": 0.54, "nearest_neighbours_A": {"H": [1.74, 1.74], "C": [2.05, 2.05, 2.09, 2.09]}, "guest_hirshfeld_moment_muB": 0.0, "guest_bader_charge_e": 0.49, "largest_move_of_a_sheet_atom_A": 0.92, "cell_moment_muB": {"r²SCAN+rVV10": 0.0, "HSE06+rVV10": 0.0, "rev-vdW-DF2": 0.0, "RPBE": 0.0}, "work_function_of_the_upper_face_eV": 4.15}, "top_of_the_path": {"height_A": 0.5, "nearest_neighbours_A": {"H": [1.88], "C": [2.08, 2.09, 2.11, 2.14]}, "guest_hirshfeld_moment_muB": 0.35, "guest_bader_charge_e": 0.46, "largest_move_of_a_sheet_atom_A": 2.36, "cell_moment_muB": {"r²SCAN+rVV10": 1.0, "HSE06+rVV10": 1.0, "rev-vdW-DF2": 0.93, "RPBE": 0.98}, "work_function_of_the_upper_face_eV": 4.37, "energy_of_bending_the_sheet_alone_eV": 5.28}, "lower_minimum_with_an_atom_of_the_sheet_out_of_its_place": {"under_the_deepest_that_counts_eV": 0.22, "height_A": -0.65, "from_the_axis_A": 0.24, "nearest_neighbours_A": {"H": [1.56, 1.82], "C": [1.99, 2.07, 2.13, 2.15]}, "sheet_bonds_opened": ["C–H from 1.08 to 2.17 Å"]}, "path": {"about": "From above to below, in r²SCAN+rVV10, without the finer mesh. Energies count from the landing from above, and the images' include the smearing's entropy.", "steps": [{"minimum_eV": 0.0, "height_A": 0.69, "nearest_neighbours_A": {"C": [2.11, 2.11, 2.11, 2.11]}}, {"hop": "climbed", "top_eV": 0.57, "images_height_A": [0.69, 0.5, -0.22, -0.7], "images_eV": [0.0, 0.57, 0.2, -0.86], "images_cell_moment_muB": [1.0, 1.0, 0.0, 0.0]}, {"minimum_eV": -0.86, "height_A": -0.7, "nearest_neighbours_A": {"H": [1.59, 1.74, 1.81, 1.84], "C": [1.98, 2.04, 2.05, 2.09]}}, {"hop": "climbed", "top_eV": 0.54, "images_height_A": [-0.7, -0.52, -0.69, -0.69, -0.62], "images_eV": [-0.86, 0.54, -0.42, -1.07, -1.22], "images_cell_moment_muB": [0.0, 1.0, 1.0, 1.0, 1.0]}, {"minimum_eV": -1.22, "height_A": -0.62, "nearest_neighbours_A": {"H": [1.58, 1.77, 1.78], "C": [1.96, 2.06, 2.08, 2.1]}}, {"hop": "climbed", "top_eV": -0.44, "images_height_A": [-0.62, -0.61, -0.41, 0.07, 0.38], "images_eV": [-1.22, -0.98, -0.62, -0.44, -0.68], "images_cell_moment_muB": [1.0, 1.0, 1.0, 1.0, 1.0]}, {"minimum_eV": -0.68, "height_A": 0.38, "nearest_neighbours_A": {"H": [1.54, 1.83], "C": [2.0, 2.04, 2.16, 2.17]}}, {"hop": "climbed", "top_eV": -0.44, "images_height_A": [0.38, 0.07, -0.61, -0.77, -0.88], "images_eV": [-0.68, -0.44, -1.2, -1.41, -1.36], "images_cell_moment_muB": [1.0, 1.0, 1.0, 0.0, 0.0], "its_dips_relaxed": [{"minimum_eV": -1.41, "height_A": -0.78, "nearest_neighbours_A": {"H": [1.57, 1.64, 1.8], "C": [1.95, 2.01, 2.13, 2.15]}}]}, {"minimum_eV": -1.36, "height_A": -0.88, "nearest_neighbours_A": {"H": [1.57, 1.61, 1.61], "C": [2.03, 2.04, 2.06, 2.17]}}, {"hop": "climbed", "top_eV": 0.28, "images_height_A": [-0.88, -0.71, -0.79, -0.79, -0.65], "images_eV": [-1.36, -1.08, 0.33, -1.25, -1.51], "images_cell_moment_muB": [0, 0, 0, 0, 0]}, {"minimum_eV": -1.51, "height_A": -0.65, "nearest_neighbours_A": {"H": [1.56, 1.82], "C": [1.99, 2.07, 2.13, 2.15]}}, {"hop": "not climbed, as it looked far lower than the highest"}, {"minimum_eV": -1.11, "height_A": -0.77, "nearest_neighbours_A": {"H": [1.57], "C": [1.96, 2.07, 2.2, 2.28]}}, {"hop": "climbed", "top_eV": -0.25, "images_height_A": [-0.82, -0.46, -0.37], "images_eV": [-1.1, -0.25, -0.68], "images_cell_moment_muB": [0.0, 1.0, 1.0]}, {"minimum_eV": -0.68, "height_A": -0.37, "nearest_neighbours_A": {"H": [1.54, 1.82], "C": [2.0, 2.04, 2.16, 2.17]}}, {"hop": "a copy of another by symmetry", "top_eV": -0.44, "images_height_A": [-0.38, -0.07, 0.41, 0.61, 0.62], "images_eV": [-0.68, -0.44, -0.62, -0.98, -1.22], "images_cell_moment_muB": [1.0, 1.0, 1.0, 1.0, 1.0]}, {"minimum_eV": -1.22, "height_A": 0.62, "nearest_neighbours_A": {"H": [1.58, 1.77, 1.78], "C": [1.96, 2.06, 2.08, 2.1]}}, {"hop": "a copy of another by symmetry", "top_eV": 0.54, "images_height_A": [0.62, 0.69, 0.69, 0.52, 0.7], "images_eV": [-1.22, -1.07, -0.42, 0.54, -0.86], "images_cell_moment_muB": [1.0, 1.0, 1.0, 1.0, 0.0]}, {"minimum_eV": -0.86, "height_A": 0.7, "nearest_neighbours_A": {"H": [1.59, 1.74, 1.81, 1.84], "C": [1.98, 2.04, 2.05, 2.09]}}, {"hop": "a copy of another by symmetry", "top_eV": 0.57, "images_height_A": [0.7, 0.22, -0.5, -0.69], "images_eV": [-0.86, 0.2, 0.57, 0.0], "images_cell_moment_muB": [0.0, 0.0, 1.0, 1.0]}, {"minimum_eV": 0.0, "height_A": -0.69, "nearest_neighbours_A": {"C": [2.11, 2.11, 2.11, 2.11]}}], "crosses_this_far_from_the_axis_A": 0.2, "higher_paths_tops_eV": [0.97, 1.02]}, "structures": {"about": "Cartesian positions in Å, from r²SCAN+rVV10, of the guest and of 24 of the sheet's atoms about its way.", "cell": [[14.728, 0.0, 0.0], [-7.364, 12.755, 0.0], [0.0, 0.0, 14.0]], "empty": ["C -1.83 2.49 0.25", "C -0.61 1.87 0.58", "C 1.84 -3.91 -0.16", "C 0.61 -1.87 -0.58", "C 1.83 -2.49 -0.25", "C 1.92 0.40 0.58", "C 3.07 -0.34 0.25", "C 0.61 2.52 0.52", "C 1.87 1.79 0.52", "C 0.62 3.92 0.30", "C 3.05 -1.76 0.00", "C 3.08 2.50 0.30", "C -4.30 -0.36 -0.16", "C -3.08 -2.50 -0.30", "C -3.07 0.34 -0.25", "C -1.92 -0.40 -0.58", "C -3.05 1.76 0.00", "C -0.62 -3.92 -0.30", "C -1.87 -1.79 -0.52", "C -0.61 -2.52 -0.52", "H -1.04 0.14 -0.86", "H -0.64 0.83 0.86", "H 1.04 -0.14 0.86", "H 0.64 -0.83 -0.86"], "landing_from_above": ["Ir 0.00 0.01 0.35", "C -1.82 2.49 -0.20", "C -0.53 1.83 -0.56", "C 1.83 -3.88 0.03", "C 0.53 -1.83 -0.54", "C 1.82 -2.49 -0.19", "C 1.85 0.45 -0.56", "C 3.06 -0.33 -0.20", "C 0.69 2.58 -0.27", "C 1.89 1.89 -0.27", "C 0.64 3.95 0.04", "C 3.04 -1.76 -0.13", "C 3.10 2.53 0.03", "C -4.27 -0.36 0.03", "C -3.10 -2.53 0.06", "C -3.06 0.33 -0.19", "C -1.85 -0.46 -0.54", "C -3.04 1.76 -0.13", "C -0.64 -3.95 0.07", "C -1.89 -1.88 -0.24", "C -0.69 -2.58 -0.23", "H -1.58 -0.28 -1.59", "H -0.56 1.50 -1.61", "H 1.58 0.27 -1.61", "H 0.55 -1.51 -1.59"], "deepest_minimum": ["Ir -0.11 -0.20 0.40", "C -1.80 2.46 0.18", "C -0.56 1.79 0.52", "C 1.84 -3.89 -0.20", "C 0.60 -1.80 -0.73", "C 1.84 -2.48 -0.29", "C 1.84 0.41 0.52", "C 3.03 -0.32 0.18", "C 0.65 2.55 0.55", "C 1.88 1.83 0.55", "C 0.63 3.94 0.38", "C 3.03 -1.75 -0.03", "C 3.10 2.52 0.38", "C -4.29 -0.35 -0.20", "C -3.09 -2.51 -0.35", "C -3.06 0.35 -0.29", "C -1.86 -0.38 -0.73", "C -3.03 1.75 -0.03", "C -0.63 -3.93 -0.35", "C -1.88 -1.84 -0.62", "C -0.65 -2.55 -0.62", "H -1.46 0.03 -1.67", "H -0.76 1.00 1.49", "H 1.24 -0.16 1.49", "H 0.76 -1.25 -1.67"], "top_of_the_path": ["Ir -0.16 -0.29 0.15", "C -1.83 2.47 -0.10", "C -0.52 1.78 -0.27", "C 1.85 -3.91 -0.09", "C 0.62 -1.94 -0.86", "C 1.86 -2.53 -0.35", "C 1.82 0.42 -0.03", "C 3.04 -0.35 -0.05", "C 0.67 2.54 0.11", "C 1.87 1.84 0.17", "C 0.64 3.93 0.28", "C 3.05 -1.78 -0.17", "C 3.10 2.52 0.31", "C -4.30 -0.35 -0.12", "C -3.08 -2.49 -0.06", "C -3.12 0.34 -0.40", "C -1.96 -0.43 -0.90", "C -3.06 1.76 -0.21", "C -0.61 -3.92 -0.05", "C -1.88 -1.82 -0.49", "C -0.64 -2.56 -0.48", "H -1.66 -0.16 -1.91", "H -0.43 1.58 -1.36", "H 1.22 0.26 -1.01", "H 0.70 -1.54 -1.88"]}, "run_times": ["relaxation with r²SCAN+rVV10 in our DFT code (2 atoms): 4 s on 8 vCPUs (AMD EPYC).", "starting structures, relaxed by the learned potential PET-MAD-S 1.6 (74 atoms): 76 s on 4 vCPUs (AMD EPYC).", "r²SCAN+rVV10 relaxations in our DFT code, with searches for lower electronic states, 32 runs (74 to 75 atoms): 94 to 777 s each on 16 vCPUs (AMD EPYC, Intel Xeon Platinum 8488C).", "a search for resting places and paths, by the learned potential PET-MAD-S 1.6 (75 atoms): 2,698 s on 8 vCPUs (AMD EPYC).", "r²SCAN+rVV10 climbing elastic band in our DFT code, with a search for lower electronic states at its top, 14 runs (75 atoms): 372 to 6,060 s each on 16 vCPUs (AMD EPYC, Intel Xeon).", "single points in our DFT code, with searches for lower electronic states, by r²SCAN+rVV10, rev-vdW-DF2, RPBE, 5 runs (1 to 75 atoms): 139 to 755 s each on 16 vCPUs (AMD EPYC, Intel Xeon 6975P-C, Intel Xeon Platinum 8488C).", "HSE06+rVV10 single point in our DFT code, started from r²SCAN+rVV10's, with searches for lower electronic states, 2 runs (75 atoms): 34 to 46 s each on one H100.", "HSE06+rVV10 single point in our DFT code, started from r²SCAN+rVV10's, with searches for lower electronic states, 3 runs (1 to 75 atoms): 32 to 37 s each on one H200.", "single points in our DFT code, with searches for lower electronic states, by r²SCAN+rVV10 (74 atoms): 343 s on 16 vCPUs (Intel Xeon 6975P-C).", "r²SCAN+rVV10 relaxation of the solid metal in our DFT code (1 atoms): 9 s on 8 vCPUs (AMD EPYC)."]}